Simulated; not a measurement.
{"subject": "Segregation of N as an interstitial to the coincidence interface of RhAl(110) with O-terminated α-quartz SiO2(0001)", "series": ["Guests as interstitials at the coincidence interface of RhAl(110) with O-terminated α-quartz SiO2(0001), in which the guest changes", "N as an interstitial at the interfaces of RhAl (CsCl type), in which the other material or the faces that meet changes"], "method": "Plane-wave PAW r²SCAN, at a cutoff of 540 eV, with no spin–orbit coupling, zero-point energy or entropy. The periodic cell has 224 sites and one guest for every 1.25 nm² of the interface, 8.4 Å from its images. Its size is fixed, and its second interface, whose atoms are held, is 12.4 Å away across the RhAl. The learned potential PET-MAD proposed forms at the interface from 66 starts. r²SCAN relaxed 6 of those forms, mostly the likeliest to be lowest. The perfect crystal, in a cell of 128 sites, was searched likewise. Throughout, the perfect crystal included, the guest is an added atom. It may prefer another sort of site, which isn't compared here. A guest beside a vacancy wasn't tried, and a large one may lie lower there. Nor was it tried on the sites of the SiO2 or inside that, where it may lie lower. Relaxations ran to 0.015 eV/Å, looser than the program's default, on 3 k-points with a Gaussian smearing of 0.25 eV. Each energy is a single point on 21 k-points, at a smearing of 0.15 eV, with a search for lower electronic states, extrapolated to no smearing. In those the program solves a few k-points and interpolates to the rest, which isn't its default, and the search's trials take a coarser mesh. The other cells' meshes are about as dense. The other methods are such single points on r²SCAN's lowest structures, scaled to their own volume of RhAl: PBEsol (510 eV, lengths × 0.9977) and RPBE (510 eV, lengths × 1.0142). Neighbours are an element's atoms up to 1.25 times as far as its nearest. A segregation energy is a form's energy less that of the guest's lowest form in the perfect crystal, so a negative one means that the interface binds it. Whether the guest would dissolve or precipitate isn't tested.", "known_errors": "In our tests on 6 cases at interfaces, twice the area moved the lowest segregation energy by 0.04 eV on average (8% of the mean size, and at most 0.11 eV), and the change in the work of separation by 0.07 eV on average (8% of the mean size, and at most 0.18 eV). Harder searches on other potentials found a form over 0.05 eV lower, in the bulk or at the interface, in none of 20 random cases, and on the faces in 4 of 20. None of those tests had a compound wire or SiO2. An added guest in a conducting compound has many forms. ", "lab_check": "Too few measurements could be compared to pass or fail our segregation energies at interfaces. Against the only one, a loosely measured enthalpy at Al's interface with Al₂O₃, r²SCAN bound the guest too weakly, by 57% of the measured size.", "clean_interface": {"method": "r²SCAN", "surface_cells_of_wire_and_partner": [10, 6], "angle_between_their_shortest_lattice_vectors_deg": 0.0, "wire_strain_percent": 0, "partner_principal_strains_percent": [0.9, -1.1], "wire_thickness_A": 12.4, "partner_thickness_A": 11.0, "wire_atoms_in_a_full_layer": 20, "wire_atoms_added_at_the_interface": 2, "wires_outer_layers": [{"atoms": 2, "spacing_from_the_partners_first_layer_A": 0.04}, {"atoms": 20, "spacing_from_the_partners_first_layer_A": 2.06}], "pairs_across_the_interface": {"Al-O": {"shortest_A": 1.72, "within_2.24_A": {"pairs_per_nm2": 12.8, "mean_A": 1.83}}, "Al-Si": {"shortest_A": 2.69, "within_2.78_A": {"pairs_per_nm2": 0.8, "mean_A": 2.69}}, "Rh-O": {"shortest_A": 2.26, "within_2.5_A": {"pairs_per_nm2": 2.4, "mean_A": 2.31}}, "Rh-Si": {"shortest_A": 3.27}}, "work_of_separation_J_m2": 5.13, "parted_face": "The faces keep the interface's own arrangement or number of atoms, so they aren't both perfect.", "work_of_adhesion_against_a_perfect_face_J_m2": 4.9, "work_of_parting_one_layer_within_the_wire_J_m2": 3.95, "bonds_that_the_partners_bare_face_formed_A": {"O-O": [1.37, 1.61, 1.61, 1.61, 1.62]}, "partner": "Every layer of it has distorted, by 0.22 to 1.19 Å.", "found_by": "learned potentials' searches over translations and the number of the wire's formula units, with the lowest forms relaxed in r²SCAN. The orientation and termination were chosen, and the interface was kept sharp.", "antisites": "The clean interface already has Rh on a site of the crystal's Al (1.0 Å from the plane). Sites here are named by their atoms in the clean cell. So a guest or vacancy in such an atom's place is really on the other sublattice, and its binding includes that antisite's removal, while the other element in its place restores the crystal's order."}, "in_the_perfect_crystal": [{"form": "interstitial", "r²SCAN": {"nearest_site_of_the_clean_cell_A": 1.49, "guest_to_neighbours_A": {"Al": [1.78, 1.78], "Rh": [2.2, 2.2, 2.2, 2.2]}, "guest_Voronoi_volume_A3": 8.6, "largest_move_of_the_host_A": 0.29, "guest_Bader_charge_e": -1.81}}, {"form": "interstitial", "r²SCAN": {"nearest_site_of_the_clean_cell_A": 1.49, "guest_to_neighbours_A": {"Rh": [1.96, 1.96], "Al": [1.99, 1.99, 2.0, 2.0]}, "guest_Voronoi_volume_A3": 7.8, "largest_move_of_the_host_A": 0.47, "guest_Bader_charge_e": -2.17, "above_the_lowest_eV": 0.17}}], "at_the_interface": [{"form": "interstitial, on the plane", "such_places_per_nm2": 0.8, "r²SCAN": {"nearest_site_of_the_clean_cell_A": 1.74, "guest_to_neighbours_A": {"Rh": [1.78, 1.95, 1.98]}, "guest_Voronoi_volume_A3": 13.7, "largest_move_of_the_host_A": 0.32, "guest_Bader_charge_e": -0.72, "segregation_energy_eV": -3.23}}, {"form": "interstitial, 0.2 Å from the plane", "such_places_per_nm2": 0.8, "r²SCAN": {"nearest_site_of_the_clean_cell_A": 1.33, "guest_to_neighbours_A": {"Al": [1.79], "Rh": [1.81, 1.96, 2.02]}, "guest_Voronoi_volume_A3": 11.1, "largest_move_of_the_host_A": 0.89, "guest_Bader_charge_e": -1.26, "segregation_energy_eV": -2.93}}, {"form": "interstitial, 1.0 Å from the plane", "such_places_per_nm2": 0.8, "r²SCAN": {"nearest_site_of_the_clean_cell_A": 1.51, "guest_to_neighbours_A": {"Al": [1.8, 1.82], "Rh": [2.09, 2.09, 2.29]}, "guest_Voronoi_volume_A3": 10.6, "largest_move_of_the_host_A": 0.34, "guest_Bader_charge_e": -1.76, "segregation_energy_eV": -2.67}}, {"form": "interstitial, 1.1 Å from the plane", "such_places_per_nm2": 0.8, "r²SCAN": {"nearest_site_of_the_clean_cell_A": 1.46, "guest_to_neighbours_A": {"Al": [1.82, 1.83], "Rh": [2.11, 2.13, 2.19]}, "guest_Voronoi_volume_A3": 10.7, "largest_move_of_the_host_A": 0.44, "guest_Bader_charge_e": -1.71, "segregation_energy_eV": -2.58}}, {"form": "interstitial, on the plane", "such_places_per_nm2": 0.8, "r²SCAN": {"nearest_site_of_the_clean_cell_A": 1.72, "guest_to_neighbours_A": {"Al": [1.84, 1.96], "Rh": [1.88, 1.99], "O": [2.45, 2.69, 2.92]}, "guest_Voronoi_volume_A3": 11.0, "largest_move_of_the_host_A": 0.37, "guest_Bader_charge_e": -1.57, "segregation_energy_eV": -2.5}}, {"form": "interstitial, 1.1 Å from the plane", "such_places_per_nm2": 0.8, "r²SCAN": {"nearest_site_of_the_clean_cell_A": 1.57, "guest_to_neighbours_A": {"Al": [1.83, 1.85], "Rh": [2.08, 2.14, 2.19]}, "guest_Voronoi_volume_A3": 9.8, "largest_move_of_the_host_A": 0.3, "guest_Bader_charge_e": -1.71, "segregation_energy_eV": -2.35}}], "lowest_form": {"segregation_energy_eV": {"r²SCAN": -3.23, "PBEsol": -3.26, "RPBE": -2.93}, "agreement": "The methods agree on the sign. In r²SCAN, PBEsol and RPBE the interface binds the guest. They span 0.33 eV, or 10% of the largest."}, "cohesion": {"method": "The cell is parted between its two materials by 13 Å of vacuum, with a dipole correction, and relaxed. The change in the work of separation is the guest's energy on the faces less that in its lowest form at the interface (Rice and Wang's measure), so a positive one strengthens it and a negative one embrittles it. This is ideal brittle parting, with no plasticity, and it matters only as far as the guest gathers there. r²SCAN relaxed 9 of the potential's forms on the faces. The two materials stay joined at the cell's second interface.", "lab_check": "This sort missed its lab check, of the sign of a guest's effect on adhesion. With the guest in the lowest form that counted on either face, r²SCAN (in some cases r²SCAN+rVV10) had the right sign in 12 of 13 cases where it lowers a measured adhesion, and in 6 of 11 where it raises one (3 of 11 before we found values on oxides' faces unsound, and stopped counting them). With the guest kept on the wire's face those were 9 of 13 and 9 of 11. Most of the measurements are loose, and a bare face can be far more reactive than a real one.", "doubts": ["The bare oxygen-rich face is far more reactive than a real one, and the lowest way of pairing its oxygens wasn't searched for.", "Some of these results are doubtful; see the notes after them."], "with_the_guest_on_the_face_of_the_wire": {"form": "added, 0.5 Å beneath the outermost plane of the face of RhAl, though open to the vacuum", "r²SCAN": {"guest_to_neighbours_A": {"Al": [1.85, 1.92, 1.95], "Rh": [2.25]}, "largest_move_of_the_host_A": 0.35, "guest_Bader_charge_e": -2.11, "change_in_work_function_eV": 0.02, "segregation_energy_eV": -3.41}, "change_in_work_of_separation_eV_per_guest": {"r²SCAN": -0.19, "PBEsol": 0.03, "RPBE": -0.23}, "at_this_coverage": {"r²SCAN": {"J_m2": -0.02, "percent_of_the_clean_work": -0.5}}, "agreement": "In r²SCAN and RPBE it lowers the work of this parting, which may not be the easiest. In PBEsol the value is within 0.05 eV of zero. They span 0.26 eV, or 113% of the largest."}, "with_the_guest_on_the_face_of_the_other_material": "No value is given. That parting may be the easier one.", "notes_on_the_results": {"doubts": ["In r²SCAN, PBEsol and RPBE, on the faces, the cell without the guest is magnetic, and the guest can change its moments.", "The clean RhAl parts more easily within itself, so this isn't where the joint would break, and its own atoms may also gain by staying on the other face.", "So its faces are metastable, and the value of a guest that disturbs them is unsure by up to about 2.0 eV."]}}, "structure": {"about": "The lowest form at the interface, relaxed in r²SCAN, in Å, from the guest outwards. The interface is normal to z.", "cell": [[0.0, 8.425, 0.0], [-14.893, 0.0, 0.0], [0.569, 0.2, 23.412]], "atoms": "N 0.00 0.00 0.00; Rh -0.01 -1.60 -0.79; Rh 1.36 0.68 -1.22; Rh -1.44 0.71 -1.17; O -1.40 0.73 2.22; Al -0.03 2.74 -0.72; Al -2.69 0.54 1.12; Si -0.35 1.90 2.43; O -0.18 2.89 1.13; O -2.76 -1.28 0.95; O 2.81 -1.39 0.88; Al 0.02 0.61 -3.26; Al -2.84 -1.52 -0.90; O 1.05 1.28 2.91; Al 2.91 -1.54 -0.84; Rh -1.46 -1.49 -3.19; Rh 1.52 -1.49 -3.17; Si 2.27 -2.22 2.13; Al -0.40 -3.67 1.04; O 1.10 -3.25 1.74; O 1.67 -1.28 3.29; O 3.54 1.73 0.60; Al 2.99 2.69 -0.82; Al -2.97 2.78 -0.72; Si 1.16 0.06 3.98; Rh -1.44 -3.70 -1.23; Rh 1.48 -3.74 -1.15; O -3.34 2.34 1.06; Al -2.98 0.61 -3.18; O -1.68 -3.30 2.42; Al 3.01 0.61 -3.19; Rh 1.53 2.71 -3.17; Rh -1.50 2.70 -3.19; Si -3.18 -2.53 1.94; Rh 4.40 0.53 -1.19; Rh -4.41 0.57 -1.19; O -0.29 -0.17 4.66; O -0.91 2.88 3.59; Al 0.05 -3.60 -3.17; O -4.19 0.60 2.41; O -3.62 -1.78 3.31; O 3.52 -3.05 2.75; Si 4.70 2.07 1.72; Al 0.02 -1.49 -5.24; Si -4.80 2.06 1.82; Rh -1.48 0.63 -5.30; Rh 1.51 0.62 -5.29; O -4.14 -3.52 1.19; Si -4.05 -0.31 3.81; O 2.21 0.48 5.13; O -2.92 0.33 4.77; Al 2.99 -3.59 -3.14; Al -3.00 -3.59 -3.14; Rh -4.45 -1.49 -3.13; Rh 4.50 -1.47 -3.15; O 3.97 2.79 2.97; Rh -4.40 -3.56 -1.04; Si -1.53 0.19 5.61; Si -1.44 -4.08 3.92; Rh 4.44 -3.63 -1.21; Al 0.01 2.73 -5.22; O -0.32 -3.37 4.82; O 5.44 0.76 2.32; Rh -4.46 2.76 -3.11; Al -5.89 -1.47 -0.68; Rh 4.49 2.72 -3.14; Al 5.93 -1.44 -0.89; Al -2.97 -1.48 -5.22; O -5.85 1.92 0.62; Al 3.00 -1.49 -5.21; O 2.11 3.98 4.47; O 4.59 -0.51 4.44; O -6.28 -1.28 1.04; Rh -1.48 -3.59 -5.27; Rh 1.51 -3.59 -5.26; O 5.80 2.92 0.91; Al -2.97 2.74 -5.22; Al 3.00 2.73 -5.21; Si 3.56 4.13 3.77; Al 6.00 2.72 -0.82; Al -5.97 2.82 -0.92; O -1.24 1.57 6.40; Si 3.69 0.11 5.62; Al -5.95 0.64 -3.14; Al 5.98 0.63 -3.10; O -2.88 -4.15 4.58; O 6.36 -2.42 0.54; Si 1.05 -3.91 5.55; O -5.47 2.79 3.08; Si 5.91 -0.15 3.57; Rh -4.46 0.64 -5.25; Rh 4.50 0.63 -5.25; O -1.68 -0.99 6.69; O -5.49 -0.33 4.47; O 1.62 -2.65 6.37; O 0.74 3.29 6.55; O 6.66 -1.44 2.97; Al 0.03 0.62 -7.41; Rh -7.42 0.60 -1.19; Al -5.92 -3.56 -3.07; Rh -1.48 -1.47 -7.33; Al 5.96 -3.58 -3.15; Rh 1.51 -1.49 -7.34; O 4.31 1.48 6.19; Si -0.12 2.21 7.38; Rh -4.46 -3.58 -5.25; O -3.85 -2.40 6.31; Rh 4.49 -3.58 -5.25; O 3.61 -0.97 6.82; O 4.65 -4.03 4.92; Si -4.13 -3.80 5.56; Si 7.44 -2.14 1.74; Rh 1.50 2.73 -7.32; Rh -1.47 2.72 -7.34; Al 3.00 0.62 -7.37; Al -2.96 0.62 -7.39; Al -5.93 -1.47 -5.20; O -6.84 -3.51 2.34; O -5.47 -3.60 4.67; Al 5.99 -1.47 -5.19; O 0.85 1.05 7.96; Si -2.74 -1.98 7.41; Si 2.61 -2.03 7.49; Rh -7.42 -1.47 -3.13; Al 0.01 -3.59 -7.36; Rh 7.41 -3.63 -1.18; O 6.95 0.57 4.60; Al -5.94 2.75 -5.19; Al 5.98 2.74 -5.20; Si -6.40 4.04 3.61; Rh -7.42 2.76 -3.14; O -4.25 3.41 6.61; Si -6.61 0.29 5.46; Rh -4.45 -1.47 -7.33; Rh 4.49 -1.48 -7.30; Al -2.95 -3.58 -7.38; Al 3.00 -3.59 -7.38; O -6.09 1.68 6.06; O -1.99 -3.32 7.87; O 1.75 -1.31 8.65; O -4.23 1.05 7.83; Rh -4.45 2.75 -7.32; Rh 4.49 2.74 -7.30; Rh -7.43 0.64 -5.24; O 7.15 3.61 4.41; O -0.80 2.94 8.64; Si -5.15 2.24 7.25; Si 6.13 4.23 5.51; Si 5.12 2.12 7.42; Si 1.12 0.06 9.20; O 6.60 -2.74 6.00; O -3.40 -1.26 8.67; O 3.51 -3.20 8.14; Al -5.93 0.64 -7.36; Al 5.98 0.63 -7.36; Al 0.02 -1.50 -9.44; O -6.81 -0.74 6.68; Rh 1.51 0.63 -9.46; Rh -1.46 0.60 -9.47; O 6.07 3.28 6.84; Rh -7.42 -3.57 -5.23; O 4.07 2.70 8.53; Al 0.01 2.73 -9.47; Si -3.81 0.23 9.17; Al 3.00 -1.48 -9.42; Al -2.95 -1.47 -9.50; Si -1.31 -4.04 9.14; Al -5.95 -3.58 -7.36; Al 6.00 -3.58 -7.34; O 6.02 1.01 8.14; Rh -1.48 -3.57 -9.42; Rh 1.50 -3.62 -9.40; O -0.13 -3.13 9.73; Al 3.00 2.71 -9.39; O -0.12 -0.06 10.25; Al -2.95 2.73 -9.43; O -2.63 0.96 9.95; Rh 4.49 0.61 -9.40; Rh -4.45 0.63 -9.43; Rh -7.42 -1.46 -7.31; Si 7.34 -2.05 7.26; O 2.14 0.74 10.34; O 6.30 -1.59 8.41; Si 3.58 4.06 9.24; O -6.52 -3.08 7.91; O -6.04 2.82 8.45; Rh -7.42 2.74 -7.31; Si 6.00 -0.21 9.20; O 2.18 3.93 10.04; O 4.59 -0.29 10.01; Rh -4.45 -3.56 -9.42; Rh 4.52 -3.60 -9.40; Al 5.98 -1.49 -9.41; Al -5.97 -1.48 -9.45; O -5.01 0.02 10.25; O -2.31 4.13 10.39; Al 5.97 2.74 -9.42; Al -5.94 2.75 -9.46; Rh 1.51 -1.66 -11.37; Al 0.96 -3.50 11.02; Rh -1.36 -1.60 -11.46; Al 0.63 0.86 11.69; Rh -1.47 2.69 -11.39; Rh 1.57 2.67 -11.39; Al 3.71 0.68 11.24; O -5.13 -3.69 10.07; Si -6.33 4.27 9.12; Al -2.30 0.79 11.66; Rh -7.41 0.64 -9.43; O 4.63 -3.94 10.46; Rh 4.48 -1.57 -11.36; Rh -4.52 -1.50 -11.40; Al 3.05 -3.59 -11.46; Al -2.99 -3.49 -11.56; Rh 4.42 2.53 -11.37; Rh -4.44 2.66 -11.36; Rh -7.42 -3.58 -9.40; O 7.13 0.08 10.34; O 7.23 4.11 10.04; Al 6.03 0.66 -11.56; Al -6.00 0.69 -11.68; Al 6.35 -3.47 11.31; Al -5.92 -3.58 -11.64; Rh -7.55 -1.65 -11.39; Rh -7.50 2.71 -11.39"}, "run_times": ["relaxations with the learned potential PET-MAD, which propose the guest's sites, 3 runs (128 to 224 atoms): 101 to 1,574 s each on 16 vCPUs (AMD EPYC, Intel Xeon).", "r²SCAN relaxation, 7 runs (128 to 129 atoms): 124 to 701 s each on 8 vCPUs (AMD EPYC, Intel Xeon).", "r²SCAN single point, with a search for lower electronic states, in the DFT code, 17 runs (128 to 225 atoms): 39 to 153 s each on one H200.", "r²SCAN single point, with a search for lower electronic states, in the DFT code, 2 runs (129 atoms): 351 to 400 s each on 16 vCPUs (AMD EPYC).", "PBEsol stresses of the perfect crystal, for its lattice, in the DFT code (2 atoms): 10 s on 16 vCPUs (AMD EPYC).", "PBEsol single point, with a search for lower electronic states, in the DFT code, 8 runs (128 to 225 atoms): 21 to 85 s each on one H200.", "RPBE stresses of the perfect crystal, for its lattice, in the DFT code (2 atoms): 8 s on 16 vCPUs (AMD EPYC).", "RPBE single point, with a search for lower electronic states, in the DFT code, 8 runs (128 to 225 atoms): 27 to 106 s each on one H200.", "r²SCAN relaxation, 21 runs (224 to 225 atoms): 18 to 166 s each on one H200.", "r²SCAN relaxation, 8 runs (224 to 225 atoms): 173 to 998 s each on 16 vCPUs (AMD EPYC, Intel Xeon)."]}